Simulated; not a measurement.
{"formula": "TlYCl4", "space_group": "C2/c", "property": "orbital make-up of the electronic states", "method": {"name": "r²SCAN+rVV10, with Löwdin's projections of the states", "program": "our DFT code", "known_error": "In our tests on 61 crystals, our DFT code and VASP agreed within 0.05 eV on a centre and 1 point on a share nine times in ten, but another choice of orbitals often changes a share by 10 to 60% of itself, and typically moves a centre by 0.1 eV, or by 0.3 for an early metal's d and 0.7 for a metal's p."}, "notes": ["Our DFT code projects the states on free atoms' orbitals, made orthogonal by Löwdin's method, and our own script averages over energy, so counts and shares are approximate.", "A shell's centre is the mean energy of the middle 80% of its filled states, over all its element's atoms, and its marks are the means around their 10% and 90% points. Its count includes its share of the bonds, so a formally empty shell has one too.", "Energies are from the valence-band top, and states are counted down to −17 eV. A shell may have gaps between its marks, so its centre is a mean and needn't be a level. Weight in a distant band can pull a mark far out, and the centre too.", "The shares of the highest filled and the lowest empty state are means over any states that are degenerate with them. Those within 0.3 eV can differ, since a flatter band nearby can outweigh that state.", "The rest of the states lies in shells that aren't named, such as most elements' outer s, or in no orbital, as between the atoms. Most metals' empty p shells aren't projected on, so their neighbours' counts and shares take in part of that weight.", "The d shell of Y is wide enough to take in part of the neighbours' states, so its weight in the filled states can be too high.", "These states are calculated without spin–orbit coupling, which would split Tl 6p.", "The remaining notes are on the crystal's structure and ground state.", "The gap of a halide in r²SCAN+rVV10 is typically 25 to 35% too narrow, by our tests."], "values": {"filled_shells": {"Tl 6s": {"electrons_per_atom": 2.0, "centre_eV": -2.68, "lower_mark_eV": -4.2, "upper_mark_eV": -0.3}, "Tl 6p": {"electrons_per_atom": 0.7, "centre_eV": null, "lower_mark_eV": null, "upper_mark_eV": -1.1}, "Y 4d": {"electrons_per_atom": 1.6, "centre_eV": null, "lower_mark_eV": null, "upper_mark_eV": -1.3}, "Cl 3p": {"electrons_per_atom": 5.4, "centre_eV": -1.94, "lower_mark_eV": -3.3, "upper_mark_eV": -0.8}}, "shares_within_0.3_eV_of_the_valence_band_top_percent": {"Cl 3p": 62, "Tl 6s": 33, "Tl 6p": 2, "Y 4d": 2, "the rest": 1}, "shares_within_0.3_eV_of_the_conduction_band_bottom_percent": {"Y 4d": 72, "Tl 6p": 14, "Cl 3p": 7, "the rest": 8}, "shares_of_the_highest_filled_state_percent": {"Cl 3p": 64, "Tl 6s": 32, "Tl 6p": 2, "the rest": 1}, "shares_of_the_lowest_empty_state_percent": {"Y 4d": 74, "Tl 6p": 14, "Cl 3p": 5, "the rest": 7}}, "structure": {"cell": {"a": 9.326, "b": 14.205, "c": 6.659, "beta": 124.36}, "sites": [["Tl", "4e", 0, 0.1393, 0.25], ["Y", "4e", 0, 0.5877, 0.25], ["Cl", "8f", 0.1604, 0.2856, 0.6767], ["Cl", "8f", 0.2063, 0.4593, 0.2178]], "relaxed_in": "r²SCAN+rVV10", "starting_structure": "a calculated one from the Alexandria database"}, "ground_state": {"method": "r²SCAN+rVV10", "program": "our DFT code", "energy_above_hull_meV_per_atom": 50, "magnetic_order": "none"}, "notes_on_the_results": {"notes": ["Part of Tl 6p lies far down, among the s bands, which pull its lower mark down to −14.1 eV, and can pull its centre too, which comes out at −4.69 eV, so neither is given as a value.", "Part of Y 4d lies far down, among the s bands, which pull its lower mark down to −14.1 eV, and can pull its centre too, which comes out at −3.90 eV, so neither is given as a value."]}, "run_times": {"this_property": ["Our DFT code, r²SCAN+rVV10 single point with density of states (12 atoms, 5×5×5 k-mesh, 10×10×10 k-mesh for the density of states): 69 s on 16 vCPUs (Intel Xeon)."]}}